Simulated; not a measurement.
{"formula": "Y2BiRuO8", "space_group": "Cmmm", "property": "effective masses", "method": {"name": "r²SCAN without spin–orbit coupling or phonons, as the bare bands' conductivity masses, averaged over each edge's carriers at 300 K", "program": "The DFT code and BoltzTraP2 26.3.1", "known_error": "We have no test on magnets or on bands as narrow as its electrons' and holes', whose masses depend strongly on the functional, and whose real carriers often hop as small polarons."}, "notes": ["A carrier's mass is the harmonic mean over directions.", "The distance to the next band is the least at one k-point, among the states within 0.1 eV of the edge.", "Spin–orbit coupling on its heavy atoms can change the masses markedly.", "The moments are held in their order, which a real crystal may have lost at 300 K. Another order, even of nearly the same energy, can halve or double a heavy mass.", "Values are capped at 50 mₑ. A heavier mass is only rough, and the interpolation's noise can make it far too light.", "The remaining notes are on the crystal's structure and ground state.", "The magnetic orders were compared without spin–orbit coupling, which is strong on Ru, and can change which is lowest.", "r²SCAN can choose the wrong magnetic order, or give one to a crystal that really has none."], "caution": "Some of these results are doubtful; see the notes after them.", "values": {"electron_mass_mₑ": 6.6, "electron_masses_by_direction_mₑ": {"along a": 4.9, "along b": 4.9, "along c": 22}, "electron_density_of_states_mass_mₑ": 7.5, "effective_density_of_conduction_states_at_300_K_per_cm3": 5.2e+20, "distance_to_the_next_conduction_band_of_its_spin_eV": 0.38, "hole_mass_mₑ": 39, "hole_masses_by_direction_mₑ": {"along c": 27, "along a": 37, "along b": "over 50"}, "hole_density_of_states_mass_mₑ": 22, "effective_density_of_valence_states_at_300_K_per_cm3": 2.5e+21, "distance_to_the_next_valence_band_of_its_spin_eV": 0.16}, "structure": {"cell": {"a": 6.935, "b": 7.102, "c": 6.648}, "sites": [["Y", "4k", 0, 0, 0.2534], ["Bi", "2b", 0.5, 0, 0], ["Ru", "2c", 0.5, 0, 0.5], ["O", "4g", 0.1983, 0, 0], ["O", "4h", 0.2318, 0, 0.5], ["O", "8n", 0, 0.3193, 0.2714]], "relaxed_in": "r²SCAN", "starting_structure": "a calculated one from the Alexandria database"}, "ground_state": {"method": "r²SCAN", "program": "dft", "energy_above_hull_meV_per_atom": 96, "magnetic_order": "antiferromagnetic"}, "notes_on_the_results": {"notes": ["Holes: 27.4 mₑ along c, 37.0 along a and 73 along b, with a harmonic mean of 38.9. Their density-of-states mass, with all bands and valleys, is 21.7 mₑ. At the edge's own wavevector, the next band of its spin lies 0.47 eV lower. Among the states within 0.1 eV of the edge, that vertical distance falls to about 0.16 eV.", "The gap of these bands, 0.27 eV, is well under HSE06's, 1.63, but HSE06 can overstate the gaps of such compounds, so either may be the nearer.", "The real crystal may be a metal, without these band edges.", "The magnetic cell is twice as large as the crystal's primitive cell. That folds the bands, so the next band can be the same one, brought from another wavevector.", "The remaining notes are on the crystal's structure and ground state.", "Without a U, the gap in r²SCAN of a compound with moments on an open d shell can be several times too narrow."]}, "run_times": {"this_property": ["r²SCAN single point with band energies, 6 runs (24 atoms, 245 k-points, spin-polarised): from 18 s (bands at 1 k-point) to 1.7 min (bands at 320 k-points) on 16 vCPUs (AMD EPYC), summing to 5.3 min.", "BoltzTraP2, band interpolation and Boltzmann transport (24 atoms, 8 bands, 237 irreducible k-points): 10 s on 4 vCPUs (AMD EPYC).", "Together these used 85 vCPU-minutes."]}}